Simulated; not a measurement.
{"fragment": "CHCC", "formula": "C3H", "face": "Ru(0001)", "about": "Part of a network of reactions for the thermal atomic layer deposition of Ru on itself. The slab was cut from the crystal at rev-vdW-DF2's lattice (a = 2.711, c = 4.276 Å), and is 6.4 Å thick, with its lowest 50% of atoms held. In rev-vdW-DF2's tests of this slab with Cl, CO and an adatom, a finer k-mesh than the energies' moved an energy of adsorption by up to 0.01 eV (0.5%), a wider cell (where the site was the same) by 0.01 eV (0.6%), and more held layers by 0.07 eV (3.3%), where the percentages are of those energies' mean size.", "method": "Plane-wave PAW DFT. rev-vdW-DF2 made the structures and vibrations, from starts that learned potentials proposed, and r²SCAN+rVV10, optB88-vdW and RPBE are single points on those structures. optB88-vdW is close kin to rev-vdW-DF2, so their agreement shows little, and RPBE has no dispersion, so it binds large fragments too weakly. A star marks what is adsorbed. Each fragment is alone in its cell on a clean face, where a film that grows is crowded and rough. Energies are electronic, with no zero-point energy unless they say so. The slab is Ru64, with its lowest 32 atoms held, in a cell of 1.02 nm² by 22.5 Å, with a dipole correction. Its k-mesh is 2×2 shifted for structures and 3×3 shifted for energies, which are extrapolated from a Gaussian smearing of 0.2 eV. Each energy had a search for lower electronic states. rev-vdW-DF2's also tested for a magnet, and the other methods have spin only where it found one. Free molecules and solids were relaxed in rev-vdW-DF2 too, in cells and meshes of their own, and each method has one cutoff for them and the slab. Atoms count as bonded within 1.22 times the sum of their covalent radii plus 0.1 Å, and hollows of different stacking aren't told apart. Wavenumbers are with the slab held still, so by the reduced mass the stretch of a bond to one of its atoms is too low, by up to about half where that atom is much the lighter.", "search": "The learned potential PET-MAD relaxed 48 starts, which were made by docking it at random sites. It then tried 32 changes to the lowest. Another learned potential relaxed 96 more starts. DFT relaxed 5 of the proposed structures.", "known_errors": ["Against 9 binding energies of H, O and small molecules on Ru, Rh and Ir, derived from measurements, the mean absolute error was 0.33 eV (29% of the mean size) in rev-vdW-DF2, 0.49 (43%) in r²SCAN+rVV10, 0.33 (29%) in optB88-vdW and 0.29 (25%) in RPBE. In rev-vdW-DF2, all of them were too strong. RPBE's error is mostly that of NH₃ and two alkanes, which it binds too weakly or not at all. In rev-vdW-DF2, 7 differences between them of over 0.2 eV (0.61 on average) were 25% off, and 100% had the right sign. So rev-vdW-DF2 missed our pass mark (0.2 eV and 25%, with differences under 50% off and 85% right in sign). Trends between faces are barely tested. No measured case had a halogen, a precursor or a large ligand, or was on Mo or a compound.", "A random 75 early fragments were searched again, about three times as hard and from another seed. In rev-vdW-DF2 that found a state over 0.1 eV lower (3% of a mean formation energy) in 6 of them, by at most 0.8 eV. The larger ones among them had had about 50 to 65 starts on PET-MAD, where later ones have 112."], "first_starts_that_became_something_else_on_PET-MAD": {"CCHC*": 1}, "formation_energy_eV": {"reaction": "3 CH4(g) → CHCC* + 5.5 H2(g)", "rev-vdW-DF2": 3.6, "r²SCAN+rVV10": 3.9, "optB88-vdW": 3.72, "RPBE": 4.64, "range": "1.04 eV, 26% of their mean size (0.30 eV without RPBE)", "signs": "agree"}, "in_rev-vdW-DF2": {"bonded": "C to 3 Ru; C to 2 Ru (×2)", "bonds_to_the_slab_Å": {"C1–Ru(s)": [1.97, 2.11, 2.25], "C2–Ru(s)": [2.13, 2.38], "C3–Ru(s)": [2.07, 2.28]}, "own_bonds_Å": {"C1–C2": 1.34, "C2–C3": 1.38, "C3–H4": 1.09}, "bader_charge_e": -0.84, "bader_charges_e": {"C1": -0.36, "C2": -0.37, "C3": -0.22, "H4": 0.1}, "work_function_eV": {"clean": 5.3, "with_it": 5.07}, "d_band_centre_of_the_bonded_atoms_when_clean_eV": -1.46, "largest_move_of_a_slab_atom_Å": 0.12, "wavenumbers_cm-1": "175 240 254 323 439 475 495 683 989 1044 1585 3044", "poses_and_their_eV_above_it_on_the_structures_mesh": [["C to 3 Ru; C to 2 Ru (×2)", 0.0], ["C to 3 Ru; C to 2 Ru (×2)", 0.15]], "structure_Å": "C1 0.00 0.00 1.38; C2 -0.29 -1.24 1.78; C3 -0.96 -2.45 1.73; H4 -1.55 -2.86 2.56; Ru(s) -1.56 -0.99 0.08; Ru(s) 1.33 -0.97 0.06; Ru(s) -0.11 1.48 0.08; Ru(s) -0.10 -3.33 0.07"}, "run_times": ["a search for a fragment's poses with the learned potential PET-MAD (68 atoms): 99 s on 16 vCPUs (AMD EPYC).", "relaxations with a learned potential, and not DFT (68 atoms): 14 s on one shared H100.", "rev-vdW-DF2 relaxation of a slab, 6 runs (64 to 68 atoms): 29 to 125 s each on 16 vCPUs (AMD EPYC).", "rev-vdW-DF2 single point on a slab, with a search for lower electronic states, 3 runs (64 to 68 atoms): 16 to 310 s each on 16 vCPUs (AMD EPYC).", "r²SCAN+rVV10 single point on a slab, with a search for lower electronic states, 2 runs (64 to 68 atoms): 113 to 130 s each on 16 vCPUs (AMD EPYC).", "optB88-vdW single point on a slab, with a search for lower electronic states, 2 runs (64 to 68 atoms): 32 to 34 s each on 16 vCPUs (AMD EPYC).", "RPBE single point on a slab, with a search for lower electronic states, 2 runs (64 to 68 atoms): 24 to 36 s each on 16 vCPUs (AMD EPYC).", "rev-vdW-DF2 force constants of an adsorbate by finite differences in the DFT code (68 atoms): 276 s on 16 vCPUs (AMD EPYC)."]}